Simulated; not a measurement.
{"formula": "HfTi5Ga6", "space_group": "Immm", "property": "electric field gradients and quadrupole couplings", "method": {"name": "r²SCAN", "program": "dft", "known_error": "In our tests on 74 crystals, 83 quadrupole couplings of various elements lay typically 10% from the measured ones, and within 25% four times in five, though small ones can be far off."}, "notes": ["The gradients are for atoms at rest. Vzz is the tensor's principal value of largest size. A coupling is the size of eQVzz/h, for the isotope's tabulated quadrupole moment Q (Stone, IAEA, INDC(NDS)-0833, 2021). A site's number counts its element's sites in the structure's order.", "Spin–orbit coupling is left out, which can move the gradients at and beside Hf. In our tests it moved some heavy elements' by next to nothing, and Bi's in Bi₂Se₃ by over half."], "caution": "Some of these results are doubtful; see the notes after them.", "structure": {"cell": {"a": 3.997, "b": 7.954, "c": 11.995}, "sites": [["Hf", "2a", 0, 0, 0], ["Ti", "2d", 0.5, 0, 0.5], ["Ti", "4i", 0, 0, 0.3334], ["Ti", "4j", 0.5, 0, 0.171], ["Ga", "4h", 0, 0.2455, 0.5], ["Ga", "8l", 0, 0.252, 0.1685]], "relaxed_in": "r²SCAN", "starting_structure": "a calculated one from the Alexandria database"}, "values": {"sites": {"Hf": {"Vzz_1e21_V_per_m2": 8.52, "asymmetry": 0.16, "isotope": "177Hf", "quadrupole_coupling_size_MHz": 695, "highest_NQR_line_MHz": 148}, "Ti1": {"Vzz_1e21_V_per_m2": 2.95, "asymmetry": 0.25, "isotope": "49Ti", "quadrupole_coupling_size_MHz": 17.6, "highest_NQR_line_MHz": 3.75}, "Ti2": {"Vzz_1e21_V_per_m2": 3.23, "asymmetry": 0.08, "isotope": "49Ti", "quadrupole_coupling_size_MHz": 19.3, "highest_NQR_line_MHz": 4.13}, "Ti3": {"Vzz_1e21_V_per_m2": 3.21, "asymmetry": 0.14, "isotope": "49Ti", "quadrupole_coupling_size_MHz": 19.2, "highest_NQR_line_MHz": 4.1}, "Ga1": {"Vzz_1e21_V_per_m2": -8.76, "asymmetry": 0.18, "Vzz_axis": "along b", "isotope": "69Ga", "quadrupole_coupling_size_MHz": 36.2, "highest_NQR_line_MHz": 18.2}, "Ga2": {"Vzz_1e21_V_per_m2": -8.84, "asymmetry": 0.08, "Vzz_axis": "at 40° to its shortest bond (to Ti)", "isotope": "69Ga", "quadrupole_coupling_size_MHz": 36.6, "highest_NQR_line_MHz": 18.3}}}, "ground_state": {"method": "r²SCAN", "program": "dft", "energy_above_hull_meV_per_atom": 36, "magnetic_order": "none"}, "notes_on_the_results": {"notes": ["By Löwdin's projections, Ga1's p orbital along the axis of Vzz holds 0.99 electrons, and the two across it 0.75 each on average; Ga2's p orbital along the axis of Vzz holds 1.00 electrons, and the two across it 0.75 each on average. These counts move charge from anions to cations, so they compare only between sites with like neighbours, and to about 0.03 electron. In our tests such counts followed large changes of a gradient, but not always those of about 10%.", "At Hf, Ti1, Ti2 and Ti3, a coarser mesh of k-points may change the gradient by up to a quarter, or by 0.04 × 10²¹ V/m² where it is small."]}, "run_times": {"this_property": ["r²SCAN single point with electric field gradients (12 atoms, 1,080 k-points): 28 s on 16 vCPUs (AMD EPYC).", "r²SCAN single point with electric field gradients (12 atoms, 432 k-points): 38 s on 4 vCPUs (AMD EPYC).", "r²SCAN single point (12 atoms, 432 k-points): 46 s on 4 vCPUs (AMD EPYC).", "Together these used 13 vCPU-minutes."]}}